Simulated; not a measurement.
{"material": "amorphous Al₀.₇Sc₀.₃O₁.₅ on GaN", "family": "amorphous insulators on GaN and silicon carbide", "design": {"channel": "GaN", "host": "Al", "guest": "Sc", "share": 0.3, "nitrogen": 0}, "what": "band alignment of amorphous Al₀.₇Sc₀.₃O₁.₅ on GaN(0001)", "method": "The line-up is the mean of 10 stacks in r²SCAN, and the insulator's edges are the median of 6 vibrating cells in dielectric-dependent PBE0. All were quenched with the learned potential PET-MAD. The channel's edges are HSE06's, with spin–orbit coupling. The code is our DFT code, but for the channel's lattice and spin–orbit shift and the permittivity, which are VASP's. The interfaces are abrupt, with no interlayer. A stack has a gap if r²SCAN gives it over 0.3 eV at its one k-point. The others are averaged in, and the barriers are unsound if they are the majority. VASP is version 6.6.1, in our patched build r9 for the channel, and our patched build r10 for the permittivity. Stacks and cells of the glass are tested by their structures, with limits of our own, and those that fail are left out of the means. A stack fails if no chain of bonds leads through its insulator, if it holds a molecule of N₂, or if it partly crystallised. A cell of the glass fails for either of the last two reasons, and also counts as partly crystallised if neighbouring cations' bond-order vectors q₆ overlap by over 0.5 on average. One with a bond between two anions is also run in r²SCAN on 2×2×2 k-points, and fails unless it has a gap of at least 0.5 eV there. Any that fail several tests are counted under only one. The method's own check against measurements was made without these tests. In 1 of the 6 cells of the glass that count, the relaxation stopped with a force of over 0.1 eV/Å left. The largest is 0.20 eV/Å. PET-MAD gives forces in two ways, as the gradient of its energy and by a quicker direct prediction, which needn't agree with it. The glass alone was quenched with the gradient. The stacks, and the glasses in the method's own check against measurements, were quenched with the direct forces. On average, the middles of the stacks' films are 95% as dense as the glass. The optical permittivity is from r²SCAN in VASP.", "check_against_measurements": {"summary": "Barriers for holes were compared with 18 photoemission values from three groups, mostly of simple oxides on GaN. A change of insulator within one group's values was 0.63 eV off, against 1.03 eV for predicting no change, but among the metal oxides alone it was hardly better than predicting no change. Barriers for electrons failed the same check (1.6 eV off, no better than no change), and oxynitrides, the interface's own dipole and the other properties are unchecked.", "properties": {"barrier for holes": {"bar": "missed, with an error in a change of 0.63 eV, where 0.5 was allowed and predicting no change gives 1.03", "least_change_taken_as_resolved": "0.65 eV"}}, "failed": {"barrier for electrons": "an error in a change of 1.63 eV, against a bar of 0.50 and 1.60 for predicting no change"}}, "known_limit": "Against 12 measured cases on GaN and SiC, ten of this method's conduction edges were within about 0.8 eV, as often high as low. MgO's was about 3 eV too low, and that of an oxide of Al and Ti 1.5 eV too high. So a change in the barrier for electrons between insulators was no better than predicting none.", "caveats": ["By our own rule, a cell is partly crystallised if its cations' strongest Bragg peak is over half a perfect crystal's. Glassy ones have 0.15 to 0.4 of it, and some lie between.", "The hybrid's gaps of these glasses can miss those of real films by about 2 eV either way. Silica's is 9.9 eV against a measured 8.9 (Afanas'ev and Stesmans, 2000), and MgO's barriers on GaN are 2.3 eV for holes and 0.1 for electrons, against a measured 1.2 and 2.8 (Supardan and colleagues, 2019)."], "against_photoemission": "This very pair wasn't compared. In the check's Al₂O₃ on GaN, the insulator's conduction edge over the channel's valence edge is 0.13 eV above the median of 3 series of measurements (whose values span 0.8 eV), and the barrier for holes is within 0.1 eV of the median of 2 series of measurements (whose values span 0.8 eV). This design may miss by another amount.", "percent_of_stacks_with_a_gap": 100.0, "channel_gap_ev": 3.154, "values": {"electron_barrier_ev": 2.322, "hole_barrier_ev": 1.249, "insulator_gap_ev": 6.725, "density_g_cm3": 3.174, "optical_permittivity": 3.107}, "standard_errors_of_sampling": {"electron_barrier_ev": 0.117, "hole_barrier_ev": 0.129, "insulator_gap_ev": 0.132, "density_g_cm3": 0.047, "optical_permittivity": 0.043}, "tests_of_the_structures": {"stacks": {"calculated": 10, "passed": 10}, "cells_of_the_glass": {"calculated": 6, "passed": 6}}, "definitions": "The barrier for holes is the channel's valence edge less the insulator's, and that for electrons is the insulator's conduction edge less the channel's. By our own rule, the glass's valence edge passes over one filled level for every 20 anions, which in oxides usually puts it 0.2 to 0.7 eV under the highest, and with nitrogen can put it further. Its conduction edge passes over up to as many empty levels that are spread over fewer than ten atoms.", "run_times": ["r²SCAN and HSE06 on the channel's crystal in our DFT code (4 atoms): 11 s on 16 vCPUs (Intel Xeon).", "melt and quench of the insulator on the channel with PET-MAD, 10 runs (302 atoms): 669 to 1,725 s each on 16 vCPUs (AMD EPYC, Intel Xeon).", "r²SCAN relaxation of the stack in our DFT code, 10 runs (392 atoms): 335 to 822 s each on 16 vCPUs (AMD EPYC, Intel Xeon).", "melt, quench and vibrations of the glass with PET-MAD, on its energy's gradient, 6 runs (115 atoms): 3,943 to 4,009 s each on 4 vCPUs (AMD EPYC).", "r²SCAN relaxation of the glass in our DFT code, 6 runs (115 atoms): 74 to 357 s each on 16 vCPUs (AMD EPYC, Intel Xeon).", "levels of the glass in our DFT code, once with HSE06 and twice with dielectric-dependent PBE0, 6 runs (115 atoms): 177 to 557 s each on 16 vCPUs (AMD EPYC, Intel Xeon)."]}